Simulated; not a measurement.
{"formula": "TlAg2MnCl6", "space_group": "P1", "property": "orbital make-up of the electronic states", "method": {"name": "r²SCAN+U+rVV10 (U = 1.7 eV on Mn), with Löwdin's projections of the states", "program": "our DFT code", "known_error": "In our tests on eleven compounds of Cr to Ni, VASP's U, which acts on other orbitals than our DFT code's, gave the d states 1 to 9 points more of the valence edge, in one made the lowest empty state another band's, and moved the d states' centre up by up to 0.4 eV and the anion's p down by up to 0.6 in the five where those were compared, while another choice of orbitals often changes a share by 10 to 60% of itself."}, "notes": ["Our DFT code projects the states on free atoms' orbitals, made orthogonal by Löwdin's method, and our own script averages over energy, so counts and shares are approximate.", "A shell's centre is the mean energy of the middle 80% of its filled states, over all its element's atoms, and its marks are the means around their 10% and 90% points. Its count includes its share of the bonds, so a formally empty shell has one too.", "Energies are from the Fermi level, and states are counted down to −12 eV, or −17 for Tl 6s, Tl 6p and Cl 3p. A shell may have gaps between its marks, so its centre is a mean and needn't be a level. Weight in a distant band can pull a mark far out, and the centre too.", "The U lowers the filled states of the shell that it acts on and raises the empty ones, so these figures depend on its size.", "Densities of states are of both spins, and are converged to about 5%, except beside narrow peaks and in dips. Those at the Fermi level are averaged over about 0.1 eV, so beside a steep edge they take in its tail.", "The rest of the states lies in shells that aren't named, such as most elements' outer s, or in no orbital, as between the atoms. Most metals' empty p shells aren't projected on, so their neighbours' counts and shares take in part of that weight.", "These states are calculated without spin–orbit coupling, which would split Tl 6p.", "The remaining notes are on the crystal's structure and ground state.", "r²SCAN+U+rVV10 can choose the wrong magnetic order, or give one to a crystal that really has none."], "caution": "The crystal's structure or ground state is in some doubt; see the notes after the results.", "values": {"filled_shells": {"Tl 6s": {"electrons_per_atom": 2.0, "centre_eV": -3.44, "lower_mark_eV": -5.3, "upper_mark_eV": -0.7}, "Tl 6p": {"electrons_per_atom": 0.8, "centre_eV": null, "lower_mark_eV": null, "upper_mark_eV": -1.7}, "Ag 4d": {"electrons_per_atom": 9.7, "centre_eV": -2.82, "lower_mark_eV": -4.5, "upper_mark_eV": -1.2}, "Mn 3d": {"electrons_per_atom": 5.2, "centre_eV": -3.29, "lower_mark_eV": -4.6, "upper_mark_eV": -1.2}, "Cl 3p": {"electrons_per_atom": 5.5, "centre_eV": -2.83, "lower_mark_eV": -4.8, "upper_mark_eV": -0.9}}, "states_at_the_fermi_level_per_eV_per_atom": 0.19, "mean_states_per_eV_per_atom_in_ranges_from_the_fermi_level": {"−1.5 to 0 eV": 0.67, "−0.3 to 0 eV": 0.37, "0 to 0.3 eV": 0.31, "0 to 1.5 eV": 0.067}, "shares_at_the_fermi_level_percent": {"Cl 3p": 58, "Ag 4d": 38, "Mn 3d": 2, "the rest": 2}, "states_at_the_fermi_level_per_eV_per_atom_of_its_element": {"Tl 6s": 0.008, "Tl 6p": 0.004, "Ag 4d": 0.36, "Mn 3d": 0.04, "Cl 3p": 0.18}}, "structure": {"cell": {"a": 6.741, "b": 7.316, "c": 6.686, "alpha": 90.76, "beta": 118.62, "gamma": 117.26}, "sites": [["Tl", "1a", 0, 0, 0], ["Ag", "1a", 0.4046, 0.6031, 0.2017], ["Ag", "1a", 0.4422, 0.1606, 0.7101], ["Mn", "1a", 0.0531, 0.59, 0.5241], ["Cl", "1a", 0.3403, 0.8623, 0.3844], ["Cl", "1a", 0.2439, 0.3886, 0.4491], ["Cl", "1a", 0.4644, 0.8401, 0.9353], ["Cl", "1a", 0.6002, 0.3896, 0.1288], ["Cl", "1a", 0.9423, 0.8777, 0.5314], ["Cl", "1a", 0.9001, 0.3823, 0.7696]], "relaxed_in": "r²SCAN+U+rVV10 (U = 1.7 eV on Mn)", "starting_structure": "a calculated one from the Alexandria database"}, "ground_state": {"method": "r²SCAN+U+rVV10", "program": "our DFT code", "energy_above_hull_meV_per_atom": 57, "magnetic_order": "ferromagnetic"}, "notes_on_the_results": {"notes": ["Part of Tl 6p lies far down, among the s bands, which pull its lower mark down to −15.2 eV, and can pull its centre too, which comes out at −5.75 eV, so neither is given as a value.", "Within 1.5 eV of the Fermi level the density of states, per eV and atom and averaged over about 0.1 eV, is highest (1.00) at −0.80 eV. Within 1.5 eV of the Fermi level it is lowest (0.000) at the upper end of that range.", "The remaining notes are on the crystal's structure and ground state.", "The crystal's relaxation moved far from the starting structure.", "The electrons with a U may settle in several states, and this is the lowest that a search found in this cell.", "The crystal comes out as a metal with its U, which suits insulators: a U favours moments, and an order of charges or orbitals that would open a gap can be missed."]}, "run_times": {"this_property": ["Our DFT code, r²SCAN+U+rVV10 single point with density of states (10 atoms, 294 k-points, 1,716-point k-mesh for the density of states, spin-polarised): 7.1 min on 16 vCPUs (Intel Xeon)."]}}